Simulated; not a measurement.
{"formula": "SrMgGe2O6", "space_group": "C2/c", "property": "band gap", "method": {"name": "HSE06, without phonons or spin–orbit coupling, but for the values that name the coupling", "program": "dft", "known_error": "In our tests on crystals other than halides to which it gave 4 to 6 eV, HSE06 missed 14 measured band gaps by 0.4 eV on average, nearly always too narrow, and 28 edges of absorption by as much, either way."}, "notes": ["Coordinates of k are in the reciprocal axes of the conventional cell."], "caution": "The crystal's structure or ground state is in some doubt; see the notes after the results.", "structure": {"cell": {"a": 10.206, "b": 10.436, "c": 5.815, "beta": 110.45}, "sites": [["Sr", "4e", 0, 0.1122, 0.25], ["Mg", "4e", 0, 0.7722, 0.25], ["Ge", "8f", 0.1927, 0.4197, 0.1942], ["O", "8f", 0.1057, 0.28, 0.0791], ["O", "8f", 0.125, 0.0937, 0.6942], ["O", "8f", 0.1485, 0.4628, 0.4565]], "relaxed_in": "r²SCAN", "starting_structure": "a calculated one from the Alexandria database"}, "values": {"band_gap_eV": 5.02, "gap_type": "indirect", "valence_top_at": "zone-boundary point k = (0, 1, 0)", "conduction_bottom_at": "Γ", "least_direct_gap_eV": 5.19, "least_direct_gap_at": "Γ", "band_gap_with_spin_orbit_eV": 5.02}, "ground_state": {"method": "r²SCAN", "program": "dft", "energy_above_hull_meV_per_atom": 112, "band_gap_eV": 3.86, "magnetic_order": "none"}, "notes_on_the_results": {"notes": ["Spin–orbit coupling doesn't change the gap in r²SCAN on this structure, and so is taken not to change HSE06's.", "The remaining notes are on the crystal's structure and ground state.", "The crystal lies 112 meV per atom above another structure of this formula, one built by analogy with a form of CaMgGe₂O₆, in space group C2/c too but with its atoms arranged differently."]}, "run_times": {"this_property": ["HSE06 single point with band energies (20 atoms, 24 k-points, bands at 3 k-points): 17 s on 16 vCPUs (AMD EPYC).", "r²SCAN+SOC single point with band energies (20 atoms, 36 k-points, with a search for the band edges over many further k-points): 17 s on 16 vCPUs (AMD EPYC).", "Together these used 9.1 vCPU-minutes.", "Of these, the runs added for a study of the band edges with spin–orbit coupling (methods run: r²SCAN+SOC) used 4.5 vCPU-minutes.", "A calculation may also rest on runs that weren't added for it."]}}